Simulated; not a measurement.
{"material": "amorphous SiO₂/largely crystalline HfO₂ with an oxide layer of 50% La and 50% Pr", "family": "dipole layers between amorphous silica and largely crystalline hafnia", "design": {"dopant": "Pr", "codopant": "La", "share": 50}, "added_cations_1e14_per_cm2": {"La": 3.63, "Pr": 3.63}, "method": "Learned potentials made this structure. NEP89 quenched the two films, and PET-MAD relaxed them, and then, with every mass set to 25 u, melted the middle of the stack at 5000 K, held it at 3200 K for 4.5 ps, cooled it to 1400 K in 9 ps and then to 100 K, and relaxed it. r²SCAN in our DFT code at 500 eV (PAW, Γ point, dipole correction) then relaxed it for up to 12 steps, towards 0.12 eV/Å. Atoms tagged 0 stayed where the potentials put them, and those tagged 2 moved as one body. The undoped stacks' and crystalline oxides' values were calculated beforehand in our DFT code, with the same PAW files. A threshold shift is the vacuum step of a blank, which is the same stack with a layer of HfO₂, less this stack's. The learned potential is poor for open 4f shells, so it melted La in place of Pr, and only the DFT relaxation tells the two apart. There Pr is trivalent, with its 4f electrons held in the core, so their levels are left out of the gap.", "check_against_measurements": "This method missed its check: for six elements, differences between mean shifts were 0.32 V off, where 0.25 was allowed and predicting no change gives 0.44. That supports a large change's direction, and not its size. The other quantities are unchecked. No measured shift was compared for Pr.", "limits": "There is no silicon channel, gate metal or fixed charge, and the layer was put at the interface by hand. The potentials have no explicit long-range electrostatics. PET-MAD's energies favour large dipoles more than r²SCAN's do, so it probably exaggerates differences between layers. The slab's free faces can set its gap. The melt's height is fixed by an assumed volume for each oxide, which the added thickness mostly repeats.", "note": "This is one small glass. Its step scatters from glass to glass by 0.6 to 1.2 V, depending on the layer, so only the mean of many is a prediction. A state's shares are as our DFT code divides it among the atoms, and another division would give other shares.", "caution": "Some of these results are doubtful; see the notes after them.", "zero_of_the_shifts": "The blank only adds HfO₂ to HfO₂, which should shift nothing, yet its vacuum step lies 0.26 ± 0.05 V from that of the stack with no layer, for an unknown cause. So the zero of these shifts is unsure by about that much, and those from the blank were mostly more negative than the measured ones.", "threshold_shift_of_all_cells_V": {"mean": -0.665, "standard_error": 0.074, "cells": 126, "mean_from_the_stack_with_no_layer": -0.4}, "r2SCAN": {"vacuum_step_hafnia_less_silica_eV": -1.499, "slab_gap_eV": 4.223, "highest_filled_state_shares": {"O": 0.95, "Si": 0.0, "Hf": 0.04, "La": 0.0, "Pr": 0.0}, "lowest_empty_state_shares": {"O": 0.51, "Si": 0.0, "Hf": 0.21, "La": 0.05, "Pr": 0.22}, "threshold_shift_V": -0.428, "largest_force_left_eV_per_angstrom": 0.055, "dopants": {"La": {"effective_coordination_number": 5.03, "oxygen_bond_angstrom": 2.412, "share_of_its_oxygens_on_Si": 0.48, "share_of_its_oxygens_on_Hf": 0.52}, "Pr": {"effective_coordination_number": 5.39, "oxygen_bond_angstrom": 2.4, "share_of_its_oxygens_on_Si": 0.18, "share_of_its_oxygens_on_Hf": 0.82}}, "Si_O_Si_bridges": 45, "oxygens_on_one_Si": 7, "O_O_bonds": 0}, "structure_from_the_learned_potentials": {"cell_angstrom": [10.5, 10.5, 30.0], "elements": "O O O O Si O O Si Si Si O O Si O O O O Si Si O O O O O Si Si O Si O O O O O Si Si Si O Si Si Si Si O O O O O O Si O O O O O O O O O O Si Si Si O O Si O O Si O O O Si O O O O O Hf O O Hf O O O O Hf O O O O O O O Hf O Hf O Hf O O Hf O O Hf Hf Hf Hf O Hf Hf O O Hf O O Hf O O O O O O Hf Hf O Hf O O O O O Hf Hf Hf O O Hf O Hf O O Hf O O O O O La O O La O Pr O Pr La O O La O O Pr O Pr O", "tags": "10110100000110001001000101100101011111111000110110010101111011101001000121111222212212211111221112221112111221121212212121112112121222221221122211111111111111111111", "positions_angstrom": [[1.501, 5.223, 10.511], [8.428, 9.501, 7.634], [1.185, 2.763, 9.82], [8.642, 5.693, 12.992], [6.46, 1.243, 6.158], [9.262, 8.465, 11.944], [7.334, 5.438, 5.875], [0.918, 10.482, 6.672], [5.293, 10.36, 8.402], [8.407, 6.592, 6.333], [3.147, 2.494, 6.241], [7.362, 1.719, 10.788], [8.205, 9.114, 10.987], [2.041, 4.934, 6.211], [6.105, 4.55, 8.124], [6.341, 0.931, 7.75], [5.337, 0.04, 9.986], [0.314, 2.493, 8.484], [7.405, 8.448, 8.33], [2.918, 8.825, 9.856], [0.814, 1.424, 7.394], [8.409, 8.034, 5.502], [5.873, 8.886, 7.941], [4.519, 5.383, 10.181], [0.693, 5.272, 7.079], [5.536, 10.119, 11.542], [4.934, 0.688, 12.541], [3.574, 0.929, 6.286], [9.287, 2.164, 8.878], [5.362, 3.051, 10.279], [3.861, 0.274, 7.762], [3.0, 6.866, 11.781], [2.281, 0.068, 5.774], [1.364, 9.189, 9.459], [1.375, 3.698, 11.222], [1.893, 9.901, 13.775], [6.348, 3.016, 12.916], [0.55, 6.299, 9.811], [8.785, 1.334, 10.177], [9.085, 4.96, 11.606], [3.347, 8.386, 11.383], [7.872, 6.982, 7.825], [10.147, 10.115, 5.723], [5.003, 0.852, 5.488], [7.109, 9.86, 11.971], [0.594, 7.904, 10.082], [0.218, 3.897, 7.743], [6.644, 3.066, 11.32], [2.602, 9.367, 12.416], [9.927, 5.966, 6.308], [1.153, 6.205, 8.306], [4.919, 8.614, 11.613], [7.592, 0.254, 5.497], [4.887, 5.398, 12.847], [3.555, 4.084, 8.251], [8.808, 10.25, 9.987], [2.687, 0.521, 14.579], [7.746, 4.221, 11.033], [0.709, 0.888, 11.693], [6.264, 4.364, 6.493], [3.811, 5.459, 11.638], [1.025, 0.027, 10.348], [9.556, 5.901, 10.342], [4.898, 4.13, 9.165], [9.709, 1.508, 11.522], [6.743, 2.852, 6.043], [3.355, 4.049, 6.626], [1.679, 2.123, 12.086], [0.94, 9.397, 7.876], [4.732, 4.597, 5.937], [8.635, 9.6, 6.025], [7.416, 8.209, 9.929], [4.52, 9.541, 22.697], [4.226, 1.171, 18.308], [8.872, 9.245, 14.624], [2.297, 9.9, 18.751], [9.652, 0.954, 18.713], [7.289, 0.794, 24.457], [1.991, 9.539, 22.491], [0.749, 2.541, 24.079], [7.288, 7.797, 24.468], [5.518, 3.207, 19.592], [7.288, 4.29, 24.463], [4.845, 4.295, 24.505], [1.494, 9.656, 20.513], [4.845, 7.789, 24.508], [4.524, 2.543, 22.692], [7.754, 5.938, 18.685], [5.913, 0.462, 20.136], [8.105, 4.047, 20.628], [3.256, 8.21, 20.667], [2.905, 3.684, 18.274], [5.994, 2.542, 24.086], [9.767, 9.54, 22.7], [8.449, 9.341, 16.554], [8.378, 7.78, 20.823], [7.052, 2.248, 20.465], [4.846, 0.794, 24.508], [7.24, 6.05, 22.508], [5.992, 9.541, 24.089], [10.351, 5.534, 19.234], [10.424, 2.757, 18.035], [4.252, 9.824, 19.33], [0.743, 6.042, 24.081], [3.604, 2.582, 19.763], [9.355, 7.31, 19.011], [8.454, 9.56, 18.743], [3.405, 7.791, 22.976], [5.988, 6.042, 24.089], [8.4, 0.749, 20.825], [9.106, 4.537, 16.599], [8.652, 7.793, 22.99], [3.448, 4.304, 20.877], [7.238, 9.543, 22.504], [8.954, 4.27, 18.627], [4.522, 6.043, 22.689], [10.101, 4.295, 24.51], [1.429, 8.613, 14.63], [2.042, 7.794, 24.455], [4.803, 6.143, 15.911], [9.768, 6.045, 22.696], [3.319, 4.859, 16.691], [7.29, 9.466, 20.389], [3.249, 0.719, 20.788], [3.408, 4.292, 22.973], [0.562, 8.046, 19.787], [0.389, 0.72, 20.158], [1.995, 2.544, 22.491], [4.208, 8.92, 17.441], [2.042, 4.288, 24.448], [0.073, 3.335, 16.092], [3.41, 0.792, 22.974], [8.656, 4.294, 22.988], [10.102, 0.793, 24.508], [9.771, 2.545, 22.696], [0.747, 9.539, 24.081], [7.342, 0.531, 16.049], [8.659, 0.793, 22.985], [2.042, 0.789, 24.445], [1.864, 4.073, 15.54], [5.379, 7.373, 17.417], [1.992, 6.048, 22.495], [10.099, 7.79, 24.512], [7.244, 2.547, 22.502], [10.395, 4.021, 11.954], [5.856, 8.348, 19.472], [6.096, 5.697, 20.361], [9.681, 2.306, 14.759], [10.2, 0.021, 17.082], [3.76, 2.336, 13.564], [4.64, 5.92, 18.635], [2.25, 6.061, 19.778], [0.509, 0.019, 13.069], [5.892, 1.956, 17.113], [8.329, 0.881, 13.82], [7.943, 2.291, 18.603], [9.828, 7.811, 17.123], [9.968, 7.526, 13.739], [2.259, 6.409, 17.383], [7.06, 7.92, 16.581], [1.629, 8.687, 16.97], [2.891, 4.104, 11.974], [6.345, 5.09, 14.364], [4.868, 3.45, 15.611]]}, "structure_after_r2SCAN": {"cell_angstrom": [10.5, 10.5, 30.0], "elements": "O O O O Si O O Si Si Si O O Si O O O O Si Si O O O O O Si Si O Si O O O O O Si Si Si O Si Si Si Si O O O O O O Si O O O O O O O O O O Si Si Si O O Si O O Si O O O Si O O O O O Hf O O Hf O O O O Hf O O O O O O O Hf O Hf O Hf O O Hf O O Hf Hf Hf Hf O Hf Hf O O Hf O O Hf O O O O O O Hf Hf O Hf O O O O O Hf Hf Hf O O Hf O Hf O O Hf O O O O O La O O La O Pr O Pr La O O La O O Pr O Pr O", "tags": "10110100000110001001000101100101011111111000110110010101111011101001000121111222212212211111221112221112111221121212212121112112121222221221122211111111111111111111", "positions_angstrom": [[1.529, 5.242, 10.52], [8.428, 9.501, 7.634], [1.21, 2.774, 9.797], [8.627, 5.602, 12.948], [6.46, 1.243, 6.158], [9.283, 8.332, 11.904], [7.334, 5.438, 5.875], [0.918, 10.482, 6.672], [5.293, 10.36, 8.402], [8.407, 6.592, 6.333], [3.147, 2.494, 6.241], [7.384, 1.652, 10.727], [8.257, 9.058, 10.974], [2.041, 4.934, 6.211], [6.105, 4.55, 8.124], [6.341, 0.931, 7.75], [5.35, 0.052, 9.984], [0.314, 2.493, 8.484], [7.405, 8.448, 8.33], [2.981, 8.782, 9.803], [0.814, 1.424, 7.394], [8.409, 8.034, 5.502], [5.873, 8.886, 7.941], [4.525, 5.405, 10.139], [0.693, 5.272, 7.079], [5.602, 10.121, 11.536], [5.027, 0.683, 12.553], [3.574, 0.929, 6.286], [9.287, 2.164, 8.878], [5.385, 3.062, 10.288], [3.861, 0.274, 7.762], [3.066, 6.875, 11.79], [2.281, 0.068, 5.774], [1.427, 9.18, 9.436], [1.414, 3.695, 11.201], [1.964, 9.893, 13.693], [6.523, 2.979, 12.869], [0.58, 6.31, 9.812], [8.822, 1.285, 10.153], [9.112, 4.911, 11.548], [3.428, 8.38, 11.338], [7.872, 6.982, 7.825], [10.147, 10.115, 5.723], [5.003, 0.852, 5.488], [7.183, 9.837, 11.951], [0.646, 7.912, 10.081], [0.218, 3.897, 7.743], [6.716, 3.023, 11.262], [2.703, 9.409, 12.333], [9.927, 5.966, 6.308], [1.153, 6.205, 8.306], [4.999, 8.606, 11.578], [7.592, 0.254, 5.497], [4.948, 5.308, 12.766], [3.555, 4.084, 8.251], [8.906, 10.195, 9.998], [2.697, 0.542, 14.51], [7.822, 4.156, 10.911], [0.779, 0.884, 11.628], [6.264, 4.364, 6.493], [3.848, 5.451, 11.61], [1.121, 0.045, 10.283], [9.588, 5.908, 10.336], [4.898, 4.13, 9.165], [9.771, 1.501, 11.473], [6.743, 2.852, 6.043], [3.355, 4.049, 6.626], [1.726, 2.124, 12.05], [0.94, 9.397, 7.876], [4.732, 4.597, 5.937], [8.635, 9.6, 6.025], [7.417, 8.204, 9.921], [4.714, 9.259, 22.465], [4.432, 0.972, 18.09], [9.101, 9.125, 14.488], [2.522, 9.721, 18.539], [9.885, 0.693, 18.586], [7.483, 0.513, 24.225], [2.185, 9.257, 22.259], [0.943, 2.259, 23.848], [7.483, 7.515, 24.237], [5.734, 2.962, 19.374], [7.482, 4.008, 24.231], [5.04, 4.013, 24.274], [1.735, 9.361, 20.279], [5.039, 7.507, 24.276], [4.718, 2.261, 22.46], [8.003, 5.645, 18.429], [6.14, 0.219, 19.892], [8.33, 3.788, 20.438], [3.449, 7.901, 20.444], [3.057, 3.492, 18.118], [6.188, 2.26, 23.854], [9.961, 9.259, 22.468], [8.651, 9.147, 16.388], [8.578, 7.501, 20.581], [7.268, 1.997, 20.242], [5.041, 0.512, 24.276], [7.434, 5.768, 22.276], [6.186, 9.259, 23.857], [10.596, 5.301, 19.109], [10.714, 2.474, 17.969], [4.474, 9.633, 19.062], [0.938, 5.76, 23.85], [3.789, 2.35, 19.548], [9.567, 7.054, 18.761], [8.668, 9.281, 18.553], [3.6, 7.51, 22.745], [6.182, 5.76, 23.857], [8.602, 0.481, 20.599], [9.567, 4.297, 16.469], [8.847, 7.511, 22.758], [3.684, 4.059, 20.663], [7.432, 9.261, 22.272], [9.263, 4.01, 18.453], [4.717, 5.762, 22.457], [10.295, 4.013, 24.278], [1.568, 8.559, 14.512], [2.236, 7.513, 24.223], [4.979, 6.033, 15.696], [9.963, 5.763, 22.464], [3.613, 4.69, 16.557], [7.492, 9.198, 20.168], [3.479, 0.45, 20.569], [3.603, 4.011, 22.742], [0.807, 7.813, 19.435], [0.595, 0.412, 20.041], [2.19, 2.262, 22.259], [4.393, 8.706, 17.208], [2.236, 4.007, 24.216], [0.482, 3.027, 16.01], [3.605, 0.51, 22.742], [8.851, 4.012, 22.757], [10.296, 0.511, 24.277], [9.965, 2.263, 22.464], [0.941, 9.257, 23.849], [7.556, 0.342, 15.94], [8.853, 0.511, 22.754], [2.236, 0.508, 24.213], [2.249, 3.78, 15.343], [5.601, 7.198, 17.2], [2.187, 5.766, 22.263], [10.294, 7.508, 24.281], [7.438, 2.266, 22.27], [10.433, 4.013, 11.939], [6.059, 8.098, 19.226], [6.32, 5.44, 20.099], [9.982, 2.071, 14.725], [10.441, -0.241, 16.967], [3.811, 2.358, 13.54], [4.852, 5.638, 18.338], [2.455, 5.798, 19.564], [0.571, -0.038, 12.966], [6.157, 1.819, 16.977], [8.529, 0.758, 13.729], [8.185, 2.056, 18.401], [10.01, 7.548, 16.862], [10.151, 7.37, 13.633], [2.435, 6.184, 17.184], [7.277, 7.708, 16.348], [1.791, 8.433, 16.829], [2.918, 4.106, 11.941], [6.523, 5.009, 14.205], [5.162, 3.345, 15.565]]}, "notes_on_the_results": {"known_limit": "Where our DFT code holds a lanthanide's 4f shell in the core, it uses pslibrary's PAW files with an added f projector. That projector was set by agreement with VASP, so a repeat in VASP isn't wholly independent. "}, "run_times": ["melt and quench of 2 cells with the learned potential PET-MAD, 64 runs (164 atoms): 2,612 to 6,873 s each on 4 vCPUs (AMD EPYC, Intel Xeon).", "r²SCAN relaxation in our DFT code, 126 runs (164 atoms): 172 to 1,145 s each on 16 vCPUs (AMD EPYC, Intel Xeon).", "HSE06 single point in our DFT code, 4 runs (164 atoms): 485 to 807 s each on 16 vCPUs (AMD EPYC, Intel Xeon)."]}